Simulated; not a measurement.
{"material": "amorphous Hf₅₆Si₂₇Al₁₇ oxynitride with 6% N", "nominal_atomic_percent": {"Al": 5.95, "Hf": 19.59, "N": 3.9, "O": 61.12, "Si": 9.44}, "how_its_cells_were_made": "The learned potential PET-MAD-S 1.6 cooled 6 melts of about 101 atoms (starting temperature 4100 to 4500 K) at 90 to 99 K/ps, with its pressure corrected to DFT's, to 45% of their starting temperature, and then to 300 K in a few ps. VASP, in r²SCAN+rVV10 without spin, then relaxed each glass's atoms and volume at 0 K. Springs kept the hot anions from pairing. So fast a quench leaves more disorder than a real glass has, and the composition may really crystallise or unmix.", "cell": "Number 2 of 6. One cell's values scatter about the glass's.", "atoms_in_the_cell": {"Al": 6, "Hf": 20, "N": 4, "O": 61, "Si": 9}, "structure": {"method": "A learned potential's quench, last relaxed in r²SCAN+rVV10 by our DFT code.", "cubic_cell_side_angstrom": 10.695, "positions_angstrom": {"Al": [[5.0, 1.37, 1.32], [2.93, 1.49, 9.44], [6.0, 5.41, 2.54], [8.38, 8.95, 10.03], [9.23, 1.28, 4.3], [8.4, 4.38, 4.23]], "Hf": [[3.74, 1.57, 6.35], [3.4, 6.81, 2.24], [4.27, 6.86, 5.44], [5.18, 7.58, 10.11], [2.34, 10.21, 3.02], [6.0, 10.47, 8.96], [2.16, 4.19, 7.76], [7.49, 4.75, 9.65], [0.21, 8.47, 1.29], [2.69, 9.35, 8.07], [6.54, 9.78, 5.28], [0.06, 5.12, 1.71], [9.29, 7.06, 4.45], [7.37, 6.78, 7.21], [7.97, 1.35, 0.6], [6.36, 2.12, 4.04], [1.48, 5.17, 4.99], [0.42, 1.65, 6.75], [3.06, 3.52, 1.77], [9.19, 9.77, 7.24]], "N": [[4.52, 8.95, 8.77], [8.59, 5.54, 5.72], [8.74, 5.45, 8.31], [2.01, 2.92, 5.94]], "O": [[2.17, 0.32, 6.9], [10.32, 7.19, 2.67], [7.12, 10.38, 7.23], [7.98, 3.11, 10.64], [4.32, 10.53, 1.99], [6.66, 1.42, 2.13], [0.24, 1.9, 4.53], [2.02, 5.35, 1.74], [0.53, 10.42, 1.89], [0.42, 3.21, 1.41], [3.35, 6.83, 0.01], [4.94, 8.03, 1.47], [6.55, 3.68, 8.24], [4.47, 4.96, 1.71], [6.6, 8.95, 10.29], [9.66, 0.42, 5.85], [5.44, 2.97, 5.77], [5.95, 1.04, 10.53], [10.43, 1.26, 0.1], [8.67, 8.07, 0.88], [4.06, 3.5, 7.73], [0.45, 7.07, 5.24], [0.6, 6.77, 0.23], [6.86, 4.12, 3.33], [9.77, 3.11, 7.06], [2.17, 3.74, 3.63], [6.65, 6.08, 0.86], [10.37, 0.46, 8.3], [1.76, 1.59, 2.49], [2.13, 8.44, 1.84], [7.63, 0.48, 4.36], [2.77, 8.27, 6.24], [5.85, 7.98, 6.12], [3.52, 2.12, 0.29], [4.22, 0.88, 8.33], [1.92, 5.1, 9.47], [1.89, 10.67, 9.71], [1.16, 9.44, 4.4], [5.18, 0.52, 5.27], [8.29, 2.73, 4.68], [10.3, 9.35, 10.16], [0.36, 8.97, 6.94], [5.09, 6.41, 3.67], [3.88, 8.78, 3.71], [10.13, 4.87, 3.69], [1.81, 7.78, 8.86], [7.84, 6.5, 3.01], [9.41, 1.42, 2.41], [8.45, 8.45, 5.65], [4.53, 2.5, 2.7], [8.37, 8.23, 8.38], [8.16, 0.02, 9.74], [2.88, 1.02, 4.47], [6.45, 9.18, 3.32], [2.97, 5.52, 6.33], [2.61, 6.49, 4.08], [5.64, 5.51, 6.51], [1.69, 2.41, 8.58], [0.47, 5.13, 6.86], [6.29, 6.37, 8.94], [9.01, 5.46, 0.74]], "Si": [[0.24, 0.11, 9.77], [0.23, 1.52, 1.7], [1.81, 2.26, 4.28], [9.55, 4.73, 7.04], [1.91, 6.62, 9.96], [5.05, 9.18, 2.62], [1.22, 8.46, 5.68], [5.49, 3.97, 7.07], [8.11, 6.64, 1.4]]}}, "density": {"method": "The volume that VASP's r²SCAN+rVV10 gave after the learned potential's quench.", "known_error": "It was 4% from the measured density (root mean square) in 45 oxide glasses and dense films.", "g_per_cm3": 6.81}, "thermal_conductivity": {"method": "Calculated by the harmonic theory of Allen and Feldman, in r²SCAN+rVV10 without spin, by our plane-wave PAW DFT code. That relaxed the cell's atoms again at its volume, to 0.003 eV/Å, and found its force constants by perturbation theory, at 500 eV and Γ. They were interpolated to 4×4×4 wavevectors, with the long-ranged forces of the Born charges. A mode's diffusivity sums its couplings to the others by the heat flux, and we gave that sum's delta function a Gaussian's standard deviation of 1.3 meV, which is four spacings of the lower half of the modes. The modes have Bose–Einstein statistics, and the structure is frozen at every temperature. Anharmonicity, the long free paths of sound waves, any electrons' heat and a film's interfaces are left out.", "known_error": "It usually reads low, and it failed its check on films. For about 55 bulk oxide glasses at room temperature, it gave a median 0.8 of the measured value, and 0.65 to 1.1 for eight in ten. About a quarter of those were measured as diffusivities, which we multiplied by our own heat capacities. For 19 oxide and nitride films the median was 0.8 too, but that range was 0.5 to 1.6, and it predicted the changes between one laboratory's films no better than assuming none. In–Zn and In–Ga–Zn oxides read 0.45 to 0.75, and no oxide of Hf or Zr could be checked. Other temperatures are nearly unchecked, and the cold values can be much lower still, as Si₃N₄'s was at 100 K.", "at_300_k_w_per_m_k": 0.741, "along_x_y_and_z_at_300_k_w_per_m_k": [0.762, 0.748, 0.713], "by_temperature_w_per_m_k": {"100 K": 0.342, "150 K": 0.484, "200 K": 0.594, "250 K": 0.678, "300 K": 0.741, "400 K": 0.824, "500 K": 0.873, "600 K": 0.903}}, "dielectric_response": {"method": "Perturbation theory in r²SCAN+rVV10 by our DFT code, on a shifted 2×2×2 mesh, with the ions' part from the harmonic modes at Γ. One soft mode can dominate that part in a cell.", "known_error": "These weren't themselves checked against measurements. In 356 oxide cells both constants were a median 2% above those of a method in VASP, whose static constant erred by about 25% against measured oxides. That one was 1.6 to 1.8 times too high for five of nine films with much La or Zr, and only 0.4 to 0.6 of the four highest measured constants, those of Nb₂O₅, SrTa₂O₆, LaLuO₃ and a bismuth borate.", "electronic_dielectric_constant": 3.71, "static_dielectric_constant": 12.9, "mean_born_charges_e": {"Al": 2.99, "Hf": 4.76, "N": -2.64, "O": -2.2, "Si": 3.51}}, "run_times": ["r²SCAN+rVV10 relaxation, perturbation theory with a field and Allen–Feldman sums in our DFT code (100 atoms): 750 s on 16 vCPUs (AMD EPYC)."]}